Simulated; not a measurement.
{"formula": "Ba3SrCl4F4", "space_group": "P4mm", "property": "band gap", "method": {"name": "HSE06, without phonons or spin–orbit coupling, but for the values that name the coupling", "program": "dft"}, "structure": {"cell": {"a": 4.339, "c": 14.357}, "sites": [["Ba", "1a", 0, 0, 0], ["Ba", "1a", 0, 0, 0.4868], ["Ba", "1b", 0.5, 0.5, 0.6974], ["Sr", "1b", 0.5, 0.5, 0.1953], ["Cl", "1a", 0, 0, 0.2661], ["Cl", "1a", 0, 0, 0.7737], ["Cl", "1b", 0.5, 0.5, 0.4096], ["Cl", "1b", 0.5, 0.5, 0.925], ["F", "2c", 0.5, 0, 0.1044], ["F", "2c", 0.5, 0, 0.5924]], "relaxed_in": "r²SCAN", "starting_structure": "a calculated one from the Materials Project"}, "values": {"band_gap_eV": 6.75, "gap_type": "direct", "valence_top_at": "Γ", "conduction_bottom_at": "Γ", "least_direct_gap_eV": 6.75, "band_gap_with_spin_orbit_eV": 6.7}, "ground_state": {"method": "r²SCAN", "program": "dft", "energy_above_hull_meV_per_atom": 9, "band_gap_eV": 5.92, "magnetic_order": "none"}, "notes_on_the_results": {"notes": ["The gap with spin–orbit coupling is HSE06's, less the 0.05 eV that the coupling takes from the gap in r²SCAN on this structure."], "on_the_method": {"known_error": "In our tests on 19 halides to which it gave over 6 eV, HSE06 was 2 eV narrower than the measured gap on average."}}, "run_times": {"this_property": ["HSE06 single point with band energies (12 atoms, 18 k-points, bands at 4 k-points): 11 s on 16 vCPUs (Intel Xeon).", "r²SCAN+SOC single point with band energies (12 atoms, 32 k-points, with a search for the band edges over many further k-points): 75 s on 16 vCPUs (Intel Xeon).", "Together these used 23 vCPU-minutes.", "Of these, the runs added for a study of the band edges with spin–orbit coupling (methods run: r²SCAN+SOC) used 20 vCPU-minutes.", "A calculation may also rest on runs that weren't added for it."]}}